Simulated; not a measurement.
{"formula": "MgPtTeO6", "space_group": "P-31c", "property": "dielectric response", "method": {"name": "r²SCAN perturbation theory, at 0 K", "program": "dft", "known_error": "In our tests against measurements, in r²SCAN, electronic permittivities under 5, in transition metals' compounds, were typically 10% off (4 crystals), and static ones under 20 were 4% off (85, mostly measured at room temperature)."}, "notes": ["The indices and the reflectance, at normal incidence, hold well below the gap and above the vibrations, and the polarisability is by Clausius and Mossotti's relation. A single permittivity is a mean over directions, and the single index and the reflectance follow from the mean electronic permittivity. The principal indices are listed lowest first, and the birefringence is their spread.", "Tensors have x along a and y in the plane of a and b, and a Born tensor is that of the atom at its site's listed position, with a row for each direction of the field.", "The listed frequencies are harmonic, at Γ and transverse, with each degenerate set given once. Stability away from Γ wasn't calculated.", "The values leave out spin–orbit coupling.", "The remaining notes are on the crystal's structure and ground state.", "In our tests on compounds of Rh, Ir, Pd, Pt or Au with oxygen or a halogen, the gap in r²SCAN was typically 30 to 50% narrower than HSE06's, which may itself be too wide."], "values": {"static_permittivity": 9.5, "electronic_permittivity": 4.57, "ionic_permittivity": 4.94, "refractive_index": 2.14, "principal_refractive_indices": [1.836, 2.272, 2.272], "birefringence": 0.436, "reflectance_below_the_gap": 0.131, "electronic_polarisability_Å3_per_formula_unit": 13.2, "static_permittivity_tensor": [[10.4, 0, 0], [0, 10.4, 0], [0, 0, 7.73]], "electronic_permittivity_tensor": [[5.16, 0, 0], [0, 5.16, 0], [0, 0, 3.37]], "born_charges_e": [{"site": "Mg", "mean": 2.56, "tensor": [[2.41, 0.14, 0], [-0.14, 2.41, 0], [0, 0, 2.85]]}, {"site": "Pt", "mean": 2.62, "tensor": [[3.2, 0, 0], [0, 3.2, 0], [0, 0, 1.44]]}, {"site": "Te", "mean": 4.79, "tensor": [[5.77, 0, 0], [0, 5.77, 0], [0, 0, 2.83]]}, {"site": "O", "mean": -1.66, "tensor": [[-2.39, -0.54, 0.3], [-0.04, -1.4, -0.32], [0.33, -0.36, -1.19]]}], "infrared_active_frequencies_cm-1": [173, 226, 241, 250, 261, 280, 309, 352, 534, 571, 601, 611, 614, 673], "permittivity_that_each_adds": [0.35, 0.05, 0.64, 0.51, 0.58, 0.19, 0.1, 0.43, 1.69, 0.0, 0.01, 0.05, 0.27, 0.07], "other_optical_frequencies_cm-1": [75, 110, 172, 284, 307, 311, 315, 384, 384, 408, 541, 551, 587, 593, 605, 613, 659, 675, 676, 698], "highest_polar_longitudinal_frequency_cm-1": 706}, "structure": {"cell": {"a": 5.127, "c": 8.96}, "sites": [["Mg", "2b", 0, 0, 0], ["Pt", "2c", "1/3", "2/3", 0.25], ["Te", "2d", "2/3", "1/3", 0.25], ["O", "12i", 0.0099, 0.354, 0.6326]], "relaxed_in": "r²SCAN", "starting_structure": "a calculated one from the Alexandria database"}, "ground_state": {"method": "r²SCAN", "program": "dft", "energy_above_hull_meV_per_atom": 0, "magnetic_order": "none"}, "notes_on_the_results": {"notes": ["Of the 4.94 that the ions add to the mean permittivity, 1.69 comes from the vibration at 534 cm⁻¹ (kinetic energy 87% O), 0.64 from that at 241 cm⁻¹ (48% Mg and 45% O) and 0.58 from that at 261 cm⁻¹ (83% Mg and 13% O). The lowest vibration that adds 0.1 or more is at 173 cm⁻¹ (47% Te and 40% Pt), and adds 0.35. The polar vibrations' mean frequency, weighted by what each adds and taken over inverse squares, is 302 cm⁻¹.", "The lowest optical vibration's kinetic energy is 50% Pt, 30% Te and 20% O, and the highest one's 85% O.", "The structure's symmetry forbids piezoelectricity."]}, "run_times": {"this_property": ["r²SCAN DFPT Γ-point phonons, permittivity and Born charges with their ground state (18 atoms, 75 k-points, further k-points of its own for the field's response): 32 s on 16 vCPUs (AMD EPYC)."]}}